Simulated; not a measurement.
{"formula": "MnAuPaO6", "space_group": "P4_2nm", "property": "relaxed structure and formation energy", "method": {"name": "r²SCAN+U (U = 1.7 eV on Mn)", "program": "dft", "known_error": "On oxides and halides with a U in our tests, it missed measured formation enthalpies by 0.03 eV per atom and volumes by 1% on average."}, "notes": ["A learned potential took the relaxation's first steps, and DFT finished it. No distortion of lower symmetry was looked for, except any that an order of spins or orbitals brings, so the crystal may be unstable against one.", "The values with spin–orbit coupling rest on a further run, with no atom moved and the spins started along c. All the others leave it out. With Pa to Cm we haven't tested the coupling's effect on the formation energy against measurement, and it can differ much between functionals and between programs.", "The hull is built from a list of measured and predicted phases of these elements, in the same method. Most of those were relaxed by a learned potential and then loosely by DFT, which in a few left the potential's cell as it was.", "The energies of the metals with a U, and of O₂, F₂ and Cl₂, each have a shift that is fitted to measured formation enthalpies.", "A label such as O1 counts that element's sites, in the structure's order.", "Our list of phases has no other structure of this formula, so none was compared.", "Few compounds of Pa have been made, so a missing competing phase is likelier than usual.", "Protactinium has no stable isotope, so this crystal is radioactive.", "Its gap is called direct or indirect in the zone of the magnetic cell, which is twice as large as the crystal's primitive cell and folds its bands.", "Its band edges weren't searched for again with spin–orbit coupling, so its gap with that may be too wide. Its two gaps alone don't show whether spin–orbit coupling has inverted the bands.", "In our tests on oxides, the gap in r²SCAN with a U missed measured ones by 0.5 eV on average, and was about as often too wide as too narrow.", "r²SCAN+U can choose the wrong magnetic order, or give one to a crystal that really has none."], "caution": "Some of these results are doubtful; see the notes after them.", "structure": {"cell": {"a": 4.994, "c": 9.285}, "sites": [["Mn", "2a", 0, 0, 0], ["Au", "2a", 0, 0, 0.3311], ["Pa", "2a", 0, 0, 0.6675], ["O", "4c", 0.1713, 0.1713, 0.8529], ["O", "4c", 0.179, 0.179, 0.1616], ["O", "4c", 0.2078, 0.2078, 0.4965]], "relaxed_in": "r²SCAN+U (U = 1.7 eV on Mn)", "before_relaxation": {"source": "a calculated one from the Alexandria database", "space_group": "P4_2nm", "cell": {"a": 5.099, "c": 9.444}, "sites": [["Mn", "2a", 0, 0, 0], ["Au", "2a", 0, 0, 0.3281], ["Pa", "2a", 0, 0, 0.6648], ["O", "4c", 0.1762, 0.1762, 0.8424], ["O", "4c", 0.1796, 0.1796, 0.1577], ["O", "4c", 0.1905, 0.1905, 0.4922]]}}, "values": {"formation_energy_eV_per_atom": -2.015, "energy_above_hull_meV_per_atom": 199, "band_gap_eV": 0.22, "gap_is_direct": true, "least_direct_gap_eV": 0.22, "density_g_per_cm3": 8.3, "volume_Å3_per_atom": 12.87, "magnetic_order": "antiferromagnetic", "kind_of_order_is_decided_in_this_method": true, "net_moment_μB_per_formula_unit": 0.0, "formation_energy_with_spin_orbit_eV_per_atom": -2.039, "band_gap_with_spin_orbit_eV": 0.15, "dimensions_of_bonding": 3, "is_polar": true, "nearest_neighbours_Å": {"Mn–O": 1.82, "Au–O": 2.02, "Pa–O": 2.1}, "neighbours": {"Mn": "6 O (2 at 1.82, 2 at 1.96 and 2 at 2.06 Å) [MnO₆ octahedron, uneven bonds, angles 80 to 98°]", "Au": "6 O (2 at 2.02, 2 at 2.12 and 2 at 2.33 Å) [AuO₆ octahedron, uneven bonds, angles 78 to 98°]", "Pa": "6 O (2 at 2.10, 2 at 2.16 and 2 at 2.27 Å) [PaO₆ octahedron, angles 70 to 102°]", "O1": "1 Mn at 1.82 Å, 1 Pa at 2.10 Å and 1 Au at 2.33 Å", "O2": "1 Mn at 1.96 Å, 1 Au at 2.02 Å (Mn–O–Au 101°) and 1 Pa at 2.27 Å", "O3": "1 Mn at 2.06 Å, 1 Au at 2.12 Å and 1 Pa at 2.16 Å"}, "shortest_distances_of_other_pairs_Å": {"Mn–Au": 3.07, "Mn–Pa": 3.09, "Au–Pa": 3.12}, "lowest_mixture_of_other_formulas": [{"formula": "Pa2O5", "space_group": "R-3m", "share_of_atoms": 0.389, "formation_energy_eV_per_atom": -3.954, "structure_is_from": "our own calculations"}, {"formula": "MnO2", "space_group": "P4_2/mnm", "share_of_atoms": 0.333, "formation_energy_eV_per_atom": -1.836, "structure_is_from": "the Materials Project"}, {"formula": "Au2O3", "space_group": "Fdd2", "share_of_atoms": 0.278, "formation_energy_eV_per_atom": -0.233, "structure_is_from": "the Materials Project"}], "energy_above_that_mixture_meV_per_atom": 199}, "notes_on_the_results": {"notes": ["Through its 6 O, Mn shares edges with 1 Au and 1 Pa, and corners with 4 Au and 4 Pa. Through its 6 O, Au shares edges with 1 Mn and 1 Pa, and corners with 4 Mn and 4 Pa. Through its 6 O, Pa shares edges with 1 Mn and 1 Au, and corners with 4 Mn and 4 Au.", "The formation energy is relative to Mn's fitted energy, fcc Au, tetragonal Pa and O₂'s fitted energy.", "Against the structure on which the magnetic orders were first compared, the lowest one's relaxation shifts atoms by up to 0.10 Å.", "Occupations of the d shells' natural orbitals, out of 1 for each spin, with U = 1.7 eV on Mn: Mn, majority 0.99 × 3, 0.56, 0.53 and minority 0.32, 0.25, 0.13, 0.11, 0.10.", "The electrons with a U may settle in several states, and this is the lowest that a search found in this cell."]}, "run_times": {"relaxation_and_ground_state": ["The learned potential PET-OMat, first guess at the structure, which DFT may not use (18 atoms): 13 s on 4 vCPUs (Intel Xeon).", "r²SCAN+U single point, 11 runs (spin-polarised): from 41 s to 2.3 min (both of those: 36 atoms, 16 k-points, light settings) on 4 vCPUs (Intel Xeon), summing to 16 min.", "r²SCAN+U single point, 17 runs (spin-polarised): from 30 s (36 atoms, 75 k-points, light settings) to 3.4 min (72 atoms, 32 k-points, light settings) on 16 vCPUs, summing to 20 min.", "r²SCAN+U search for the lowest filling of the orbitals, 2 runs (spin-polarised, light settings): 37 s (36 atoms, 9 k-points) and 92 s (18 atoms, 18 k-points) on 4 vCPUs (Intel Xeon).", "r²SCAN+U relaxation, 6 runs (spin-polarised): from 3.4 min (18 atoms, 192 k-points, 7 steps) to 23 min (18 atoms, 192 k-points, 11 steps) on 16 vCPUs (Intel Xeon), summing to 78 min.", "r²SCAN+U single point with band energies, 6 runs (36 atoms, spin-polarised): from 68 s (32 k-points, bands at 9 k-points) to 5.7 min (200 k-points, bands at 11 k-points) on 16 vCPUs (Intel Xeon), summing to 19 min.", "r²SCAN+U+SOC single point with band energies (36 atoms, 32 k-points, bands at 9 k-points): 7.0 min on 16 vCPUs (Intel Xeon).", "Together these used 34 vCPU-hours."]}}